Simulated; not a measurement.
{"material": "amorphous SiO₂/largely crystalline HfO₂ with an oxide layer of 75% Nd and 25% Dy", "family": "dipole layers between amorphous silica and largely crystalline hafnia", "design": {"dopant": "Dy", "codopant": "Nd", "share": 75}, "added_cations_1e14_per_cm2": {"Dy": 1.81, "Nd": 5.44}, "method": "Learned potentials made this structure. NEP89 quenched the two films, and PET-MAD relaxed them, and then, with every mass set to 25 u, melted the middle of the stack at 5000 K, held it at 3200 K for 4.5 ps, cooled it to 1400 K in 9 ps and then to 100 K, and relaxed it. r²SCAN in our DFT code at 500 eV (PAW, Γ point, dipole correction) then relaxed it for up to 12 steps, towards 0.12 eV/Å. Atoms tagged 0 stayed where the potentials put them, and those tagged 2 moved as one body. The undoped stacks' and crystalline oxides' values were calculated beforehand in our DFT code, with the same PAW files. A threshold shift is the vacuum step of a blank, which is the same stack with a layer of HfO₂, less this stack's. The learned potential is poor for open 4f shells, so it melted Y in place of Dy, and only the DFT relaxation tells the two apart. There Dy is trivalent, with its 4f electrons held in the core, so their levels are left out of the gap. The learned potential is poor for open 4f shells, so it melted La in place of Nd, and only the DFT relaxation tells the two apart. There Nd is trivalent, with its 4f electrons held in the core, so their levels are left out of the gap.", "check_against_measurements": "This method missed its check: for six elements, differences between mean shifts were 0.32 V off, where 0.25 was allowed and predicting no change gives 0.44. That supports a large change's direction, and not its size. The other quantities are unchecked. Measured with Dy alone, in other stacks: about −0.25 V from a 1 nm cap, of which an unknown share reached the interface (Van Elshocht et al., Journal of Vacuum Science and Technology B 27, 209, 2009). No measured shift was compared for Nd.", "limits": "There is no silicon channel, gate metal or fixed charge, and the layer was put at the interface by hand. The potentials have no explicit long-range electrostatics. PET-MAD's energies favour large dipoles more than r²SCAN's do, so it probably exaggerates differences between layers. The slab's free faces can set its gap. The melt's height is fixed by an assumed volume for each oxide, which the added thickness mostly repeats.", "note": "This is one small glass. Its step scatters from glass to glass by 0.6 to 1.2 V, depending on the layer, so only the mean of many is a prediction. A state's shares are as our DFT code divides it among the atoms, and another division would give other shares.", "caution": "Some of these results are doubtful; see the notes after them.", "zero_of_the_shifts": "The blank only adds HfO₂ to HfO₂, which should shift nothing, yet its vacuum step lies 0.26 ± 0.05 V from that of the stack with no layer, for an unknown cause. So the zero of these shifts is unsure by about that much, and those from the blank were mostly more negative than the measured ones.", "threshold_shift_of_all_cells_V": {"mean": -0.584, "standard_error": 0.072, "cells": 128, "mean_from_the_stack_with_no_layer": -0.319}, "r2SCAN": {"vacuum_step_hafnia_less_silica_eV": -1.209, "slab_gap_eV": 3.955, "highest_filled_state_shares": {"O": 0.95, "Si": 0.0, "Hf": 0.01, "Nd": 0.04, "Dy": 0.0}, "lowest_empty_state_shares": {"O": 0.4, "Si": 0.0, "Hf": 0.6, "Nd": 0.0, "Dy": 0.0}, "threshold_shift_V": -0.284, "largest_force_left_eV_per_angstrom": 0.751, "dopants": {"Dy": {"effective_coordination_number": 5.17, "oxygen_bond_angstrom": 2.266, "share_of_its_oxygens_on_Si": 0.5, "share_of_its_oxygens_on_Hf": 0.58}, "Nd": {"effective_coordination_number": 4.83, "oxygen_bond_angstrom": 2.372, "share_of_its_oxygens_on_Si": 0.45, "share_of_its_oxygens_on_Hf": 0.5}}, "Si_O_Si_bridges": 42, "oxygens_on_one_Si": 12, "O_O_bonds": 0}, "HSE06_on_that_structure": {"vacuum_step_hafnia_less_silica_eV": -1.331, "slab_gap_eV": 4.923}, "structure_from_the_learned_potentials": {"cell_angstrom": [10.5, 10.5, 30.0], "elements": "O Si Si O O Si Si O O Si O O Si O O O O O Si O O O O O O O O O Si O O Si O O O Si Si O O O Si O O O Si O O Si O O Si Si Si O Si O O O O Si O O Si Si Si O Si Si O O O O Hf Hf O Hf Hf O O O Hf Hf O O O O O O O O O O Hf O O O Hf Hf Hf O O O O O O Hf O Hf O O O O O O O O O Hf Hf Hf O O O Hf O O O Hf O O Hf Hf Hf O O Hf O O Hf O O Hf O Hf O O Nd O Nd O O Nd O Nd O Nd O Nd O O Dy Dy O O", "tags": "10001011111010010011000010101010111011110000100001011100011010100010011012111211221212221212222112122111222112121122222121111112121121222211112211111111111111111111", "positions_angstrom": [[0.332, 10.427, 10.376], [2.773, 7.508, 6.357], [5.548, 6.995, 7.161], [3.584, 1.217, 8.102], [2.491, 2.376, 10.163], [3.217, 6.475, 8.867], [0.03, 4.995, 10.852], [3.525, 3.14, 12.581], [3.119, 10.449, 10.415], [7.638, 8.321, 13.35], [8.391, 2.478, 9.485], [2.497, 7.604, 7.956], [1.918, 0.854, 14.006], [8.548, 8.969, 6.199], [0.393, 4.509, 6.935], [1.907, 8.771, 11.948], [6.854, 7.806, 7.673], [10.115, 5.268, 9.298], [3.609, 1.338, 9.684], [8.41, 8.525, 14.812], [9.142, 8.653, 8.769], [6.147, 5.694, 6.399], [2.276, 0.732, 5.969], [8.913, 0.657, 7.736], [1.428, 4.293, 11.187], [10.33, 0.14, 5.591], [1.705, 2.299, 14.688], [8.212, 4.478, 7.643], [1.71, 10.326, 11.263], [4.796, 1.503, 5.819], [9.29, 4.12, 11.469], [2.027, 4.667, 6.889], [2.859, 6.792, 10.442], [8.056, 9.628, 12.41], [5.05, 2.016, 10.06], [0.05, 9.358, 9.189], [5.385, 3.616, 9.845], [5.758, 0.382, 12.316], [6.042, 8.277, 13.601], [3.256, 6.6, 13.967], [6.69, 4.342, 7.1], [7.545, 0.778, 5.475], [4.416, 7.71, 6.204], [2.776, 3.269, 6.479], [7.23, 0.338, 11.706], [5.593, 3.934, 8.242], [2.401, 5.958, 5.921], [9.656, 5.201, 7.751], [9.346, 6.672, 7.14], [7.935, 1.864, 12.019], [8.824, 0.057, 6.204], [2.88, 3.583, 11.202], [1.487, 7.451, 11.022], [0.757, 8.035, 9.753], [1.202, 10.078, 6.297], [2.55, 5.073, 8.377], [4.798, 6.534, 8.521], [0.383, 6.419, 11.674], [2.824, 5.698, 16.689], [6.364, 1.635, 6.232], [6.694, 3.912, 10.78], [6.475, 1.238, 7.815], [8.108, 3.107, 10.963], [3.366, 1.736, 6.586], [7.773, 1.135, 8.798], [0.888, 9.844, 7.887], [2.664, 6.742, 15.447], [8.456, 7.984, 7.465], [6.737, 3.186, 5.987], [4.099, 4.419, 10.407], [7.406, 0.182, 10.061], [1.851, 8.677, 5.703], [4.374, 3.34, 20.354], [4.535, 2.192, 24.099], [9.959, 2.18, 20.334], [8.224, 3.448, 20.257], [0.995, 8.62, 20.342], [2.784, 1.044, 24.523], [2.745, 4.683, 20.845], [6.275, 9.828, 16.465], [2.782, 10.109, 22.995], [6.287, 10.108, 22.994], [9.796, 4.718, 20.858], [4.534, 3.445, 22.517], [0.105, 2.014, 17.526], [6.287, 8.735, 24.464], [9.785, 8.734, 24.475], [8.045, 8.697, 22.512], [3.49, 8.212, 15.859], [2.782, 6.296, 24.524], [6.238, 9.759, 20.95], [4.535, 0.72, 22.708], [9.782, 4.854, 23.0], [8.034, 5.973, 22.704], [6.285, 1.043, 24.522], [2.838, 9.864, 20.852], [7.957, 8.724, 20.448], [4.534, 7.442, 24.096], [2.739, 6.006, 19.009], [1.026, 8.696, 22.512], [8.037, 3.447, 22.515], [9.743, 9.875, 20.866], [6.282, 4.198, 20.652], [2.836, 0.608, 17.227], [1.033, 0.724, 22.707], [2.781, 4.856, 23.002], [4.533, 5.97, 22.709], [0.941, 3.506, 20.422], [6.567, 7.301, 17.159], [6.286, 3.484, 24.47], [4.394, 7.143, 18.629], [8.036, 0.723, 22.704], [9.317, 7.172, 17.148], [4.301, 4.525, 18.759], [1.033, 3.445, 22.52], [2.78, 8.736, 24.464], [6.284, 6.295, 24.522], [8.036, 2.19, 24.097], [6.284, 4.857, 22.999], [4.986, 8.507, 17.144], [4.535, 8.695, 22.512], [4.49, 2.658, 16.034], [1.015, 10.141, 18.987], [8.09, 8.789, 16.75], [1.21, 7.383, 18.606], [7.906, 2.024, 18.881], [9.642, 7.423, 20.157], [8.036, 7.442, 24.095], [8.072, 9.642, 18.72], [9.78, 3.482, 24.473], [9.63, 0.795, 18.743], [3.092, 0.546, 19.146], [1.031, 7.444, 24.096], [2.785, 7.36, 20.567], [9.781, 6.291, 24.524], [9.784, 10.104, 22.997], [9.784, 1.039, 24.525], [1.032, 5.971, 22.708], [4.639, 8.406, 20.44], [4.83, 1.692, 19.422], [8.246, 4.896, 18.793], [9.925, 6.12, 18.698], [2.784, 3.485, 24.475], [1.033, 2.19, 24.102], [1.134, 7.278, 15.38], [0.762, 10.443, 14.672], [1.159, 9.366, 16.601], [9.859, 4.182, 15.189], [9.536, 1.986, 15.242], [1.536, 0.909, 12.407], [8.265, 6.934, 12.867], [6.116, 1.566, 17.24], [1.024, 4.744, 18.759], [2.361, 3.087, 16.679], [2.445, 2.332, 19.825], [9.728, 6.222, 14.462], [4.562, 9.606, 18.787], [5.128, 2.076, 13.841], [6.433, 7.287, 20.272], [3.418, 0.202, 14.087], [6.197, 5.77, 18.743], [4.028, 8.619, 13.468], [9.466, 10.3, 16.823], [7.205, 1.966, 15.311]]}, "structure_after_r2SCAN": {"cell_angstrom": [10.5, 10.5, 30.0], "elements": "O Si Si O O Si Si O O Si O O Si O O O O O Si O O O O O O O O O Si O O Si O O O Si Si O O O Si O O O Si O O Si O O Si Si Si O Si O O O O Si O O Si Si Si O Si Si O O O O Hf Hf O Hf Hf O O O Hf Hf O O O O O O O O O O Hf O O O Hf Hf Hf O O O O O O Hf O Hf O O O O O O O O O Hf Hf Hf O O O Hf O O O Hf O O Hf Hf Hf O O Hf O O Hf O O Hf O Hf O O Nd O Nd O O Nd O Nd O Nd O Nd O O Dy Dy O O", "tags": "10001011111010010011000010101010111011110000100001011100011010100010011012111211221212221212222112122111222112121122222121111112121121222211112211111111111111111111", "positions_angstrom": [[0.278, 10.488, 10.324], [2.773, 7.508, 6.357], [5.548, 6.995, 7.161], [3.584, 1.217, 8.102], [2.5, 2.49, 10.085], [3.217, 6.475, 8.867], [0.016, 5.039, 10.869], [3.565, 3.227, 12.518], [3.096, 10.544, 10.458], [7.591, 8.431, 13.416], [8.377, 2.473, 9.495], [2.497, 7.604, 7.956], [1.896, 1.298, 13.868], [8.548, 8.969, 6.199], [0.393, 4.509, 6.935], [1.83, 8.903, 11.924], [6.854, 7.806, 7.673], [10.115, 5.268, 9.298], [3.599, 1.404, 9.68], [8.593, 8.871, 14.679], [9.142, 8.653, 8.769], [6.147, 5.694, 6.399], [2.276, 0.732, 5.969], [8.913, 0.657, 7.736], [1.424, 4.35, 11.203], [10.33, 0.14, 5.591], [1.563, 2.784, 14.446], [8.212, 4.478, 7.643], [1.634, 10.434, 11.244], [4.796, 1.503, 5.819], [9.28, 4.104, 11.459], [2.027, 4.667, 6.889], [2.846, 6.841, 10.432], [7.998, 9.594, 12.265], [5.046, 2.066, 10.079], [0.05, 9.358, 9.189], [5.375, 3.665, 9.838], [5.661, 0.301, 12.213], [6.027, 8.566, 13.883], [3.251, 7.055, 13.526], [6.69, 4.342, 7.1], [7.545, 0.778, 5.475], [4.416, 7.71, 6.204], [2.776, 3.269, 6.479], [7.16, 0.307, 11.62], [5.593, 3.934, 8.242], [2.401, 5.958, 5.921], [9.656, 5.201, 7.751], [9.346, 6.672, 7.14], [7.739, 1.87, 11.965], [8.824, 0.057, 6.204], [2.885, 3.67, 11.157], [1.496, 7.509, 11.066], [0.762, 8.06, 9.772], [1.202, 10.078, 6.297], [2.55, 5.073, 8.377], [4.798, 6.534, 8.521], [0.349, 6.475, 11.676], [2.925, 5.995, 16.154], [6.364, 1.635, 6.232], [6.69, 3.98, 10.759], [6.475, 1.238, 7.815], [8.07, 3.126, 10.953], [3.366, 1.736, 6.586], [7.773, 1.135, 8.798], [0.888, 9.844, 7.887], [2.698, 7.148, 15.015], [8.456, 7.984, 7.465], [6.737, 3.186, 5.987], [4.107, 4.507, 10.372], [7.36, 0.153, 10.005], [1.851, 8.677, 5.703], [4.322, 3.554, 20.007], [4.51, 2.369, 23.715], [9.756, 2.304, 20.38], [8.184, 3.671, 19.934], [1.006, 8.719, 19.986], [2.759, 1.22, 24.139], [2.695, 4.861, 20.447], [6.351, 10.149, 16.259], [2.757, 10.286, 22.612], [6.262, 10.284, 22.61], [9.845, 4.867, 20.418], [4.51, 3.622, 22.133], [0.267, 2.441, 18.028], [6.262, 8.912, 24.08], [9.76, 8.911, 24.091], [8.021, 8.874, 22.128], [3.467, 8.604, 15.551], [2.758, 6.473, 24.14], [6.215, 9.914, 20.559], [4.51, 0.897, 22.324], [9.757, 5.031, 22.616], [8.009, 6.149, 22.32], [6.261, 1.22, 24.138], [2.881, 9.999, 20.483], [7.916, 8.734, 20.112], [4.509, 7.619, 23.712], [2.754, 6.205, 18.734], [1.002, 8.873, 22.128], [8.012, 3.624, 22.131], [9.72, 10.018, 20.5], [6.244, 4.421, 20.302], [2.658, 1.129, 16.952], [1.009, 0.9, 22.323], [2.756, 5.032, 22.618], [4.508, 6.146, 22.325], [0.872, 3.474, 19.916], [6.67, 7.599, 16.914], [6.261, 3.661, 24.086], [4.383, 7.377, 18.251], [8.012, 0.9, 22.32], [9.352, 7.46, 16.873], [4.251, 4.72, 18.359], [1.008, 3.622, 22.136], [2.755, 8.912, 24.08], [6.26, 6.471, 24.139], [8.012, 2.367, 23.714], [6.26, 5.033, 22.615], [5.046, 8.737, 16.768], [4.511, 8.872, 22.128], [4.661, 2.962, 15.635], [1.06, 10.258, 18.698], [8.163, 9.14, 16.576], [1.23, 7.537, 18.252], [7.897, 2.219, 18.583], [9.65, 7.54, 19.761], [8.011, 7.619, 23.711], [8.053, 9.848, 18.514], [9.755, 3.659, 24.09], [9.586, 0.915, 18.804], [3.061, 0.817, 18.826], [1.006, 7.62, 23.712], [2.779, 7.514, 20.266], [9.756, 6.468, 24.14], [9.76, 10.281, 22.614], [9.759, 1.216, 24.141], [1.007, 6.148, 22.324], [4.589, 8.656, 20.048], [4.765, 2.002, 18.904], [8.219, 5.105, 18.431], [9.976, 6.186, 18.293], [2.759, 3.662, 24.091], [1.009, 2.366, 23.718], [1.158, 7.678, 15.04], [0.738, 10.96, 14.64], [1.221, 9.692, 16.369], [10.123, 4.676, 15.845], [9.774, 2.435, 15.596], [1.46, 1.116, 12.288], [8.082, 6.941, 13.07], [6.208, 1.826, 16.953], [1.141, 4.908, 18.386], [2.597, 3.627, 16.265], [2.539, 2.357, 20.049], [9.717, 6.516, 14.637], [4.44, 9.844, 18.35], [5.328, 2.3, 13.606], [6.366, 7.41, 19.963], [3.409, 0.651, 13.963], [6.176, 5.975, 18.36], [4.166, 9.144, 13.169], [9.536, 10.733, 16.751], [7.495, 2.334, 15.178]]}, "notes_on_the_results": {"known_limit": "Where our DFT code holds a lanthanide's 4f shell in the core, it uses pslibrary's PAW files with an added f projector. That projector was set by agreement with VASP, so a repeat in VASP isn't wholly independent. "}, "run_times": ["melt and quench of 2 cells with the learned potential PET-MAD, 64 runs (164 atoms): 2,217 to 6,336 s each on 4 vCPUs (AMD EPYC, Intel Xeon).", "r²SCAN relaxation in our DFT code, 128 runs (164 atoms): 153 to 1,060 s each on 16 vCPUs (AMD EPYC, Intel Xeon).", "HSE06 single point in our DFT code, 4 runs (164 atoms): 430 to 1,171 s each on 16 vCPUs (AMD EPYC, Intel Xeon)."]}